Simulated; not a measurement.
{"formula": "Ba2MgZnSb4", "space_group": "I-4m2", "property": "band gap", "method": {"name": "HSE06, without phonons or spin–orbit coupling, but for the values that name the coupling", "program": "dft", "known_error": "In our tests HSE06 closed several narrow gaps, of up to 0.3 eV, and an optical one of 0.75 eV. A zero can also be false where the real crystal has a lower symmetry."}, "values": {"band_gap_eV": 0.0, "band_gap_with_spin_orbit_eV": 0.0}, "structure": {"cell": {"a": 4.476, "c": 24.607}, "sites": [["Ba", "4e", 0, 0, 0.1125], ["Mg", "2c", 0, 0.5, 0.25], ["Zn", "2d", 0, 0.5, 0.75], ["Sb", "4e", 0, 0, 0.319], ["Sb", "4f", 0, 0.5, 0.5003]], "relaxed_in": "r²SCAN+rVV10", "starting_structure": "a calculated one from the Open Quantum Materials Database"}, "ground_state": {"method": "r²SCAN+rVV10", "program": "dft", "energy_above_hull_meV_per_atom": 4, "band_gap_eV": 0.0, "band_gap_with_spin_orbit_eV": 0.0, "magnetic_order": "none"}, "notes_on_the_results": {"notes": ["The valence and conduction bands overlap, by at least 0.33 eV.", "When HSE06 is made self-consistent with spin–orbit coupling, any gap is still under 0.05 eV.", "The remaining notes are on the crystal's structure and ground state.", "Spin–orbit coupling takes the ground state's density of states at the Fermi level from 0.12 to 0.01 per eV per atom."]}, "run_times": {"this_property": ["HSE06 single point with band energies (8 atoms, 72 k-points, bands at 8 k-points): 30 s on 16 vCPUs (AMD EPYC).", "HSE06+SOC single point with band energies (8 atoms, 72 k-points, bands at 2 k-points): 2.7 min on 32 vCPUs (AMD EPYC).", "Together these used 94 vCPU-minutes."]}}